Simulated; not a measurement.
{"formula": "Bi12SiO20", "space_group": "I23", "property": "point defect", "of": {"defect": "interstitial Si"}, "method": {"name": "HSE06 supercell at one k-point, with the atoms held where r²SCAN left them after a search in PBEsol, and corrected for its size", "program": "VASP 6.6.1, with our DFT code for the band gap and the permittivities, and pydefect 0.10.1 for the correction", "known_error": "This sort of defect wasn't checked systematically, but donors' levels deeper than 0.1 eV were 0.3 eV from measured ones on average, and anion vacancies' 0.5 eV."}, "notes": ["Each charge's spin was chosen in PBEsol, at a k-point that splits degenerate levels, so a higher one may be the true one. Only its likeliest places were calculated, so a lower one may have been missed. Only the nearest neighbours are listed, so longer bonds may be left out.", "In such a compound of Bi, HSE06's gap may be too wide as well as too narrow, and the levels' depths err with it.", "The remaining notes are on the crystal's structure and ground state.", "With spin–orbit coupling a gap in r²SCAN is usually too narrow, so it needn't be nearer the real one than the gap without."], "caution": "Some of these results are doubtful; see the notes after them.", "values": {"host_band_gap_eV": 3.61, "stable_charges": null, "transition_levels": [{"charges": "+4/+1", "above_valence_band_eV": null, "below_conduction_band_eV": null}, {"charges": "+1/0", "above_valence_band_eV": null, "below_conduction_band_eV": null}]}, "structure": {"cell": {"a": 10.147}, "sites": [["Bi", "24f", 0.0162, 0.1759, 0.3178], ["Si", "2a", 0, 0, 0], ["O", "8c", 0.1972, 0.1972, 0.1972], ["O", "8c", 0.4061, 0.4061, 0.4061], ["O", "24f", 0.0136, 0.3667, 0.7503]], "relaxed_in": "r²SCAN", "starting_structure": "a measured one from the Crystallography Open Database"}, "ground_state": {"method": "r²SCAN", "program": "our DFT code", "energy_above_hull_meV_per_atom": 0, "magnetic_order": "none"}, "notes_on_the_results": {"notes": ["Charges from +4 to 0 were calculated, in a supercell of 66 atoms whose images lie 10.1 Å apart. There, at one mean-value k-point, away from Γ, VASP relaxed 16 defect structures with PBEsol, and then, with r²SCAN, the best at each charge that the defect held. A relaxation stops, often at its first step in the second functional, once it is predicted to gain under 4 meV more in the first or 8 meV in the second, and that gain is counted. One that runs out of steps may have up to 50 meV left. The size correction (after Kumagai and Oba) uses a static permittivity of 42.", "VASP then ran HSE06 on six of the defect's structures and on the perfect cell, with the atoms held. Those are the states that were stable in r²SCAN or might become so, and the hybrid hasn't tested any other charge. The valence-band top is the perfect cell's highest level, moved by r²SCAN's step from its k-point to the true top, and the gap of 3.6 eV is HSE06's by our DFT code. These values leave out spin–orbit coupling, which narrows the ground state's gap by 0.35 eV.", "The study in r²SCAN has these doubts. At a charge of +2 the search missed a lower structure, that of the next charge, so its energy and levels aren't settled. The hybrid ran only on its structures, so a level beside a charge of +2 isn't settled here either.", "As the Fermi level rises through the gap, the defect's charge seems to go from +4 to +1, then 0. (+4/+1) isn't settled, and came out 2.73 eV above the valence-band top and 0.88 eV below the conduction-band bottom. It takes more than one electron at once (negative U), and there the charge +3 lies 0.19 eV higher and +2 lies 0.10 eV higher. (+1/0) isn't settled: at a charge of 0, a further electron may well be held like the one before it, but this method can't show by how much. It isn't known whether the defect can turn negative.", "Counting from the valence-band top, the study from r²SCAN's energies, in the same gap, has (+4/+1) at 2.69 eV; (+1/0) not settled. Not all of that study's levels are settled.", "At a charge of +1, with one unpaired electron and 61% of the atoms' spin on two Bi and one O, it has 3 O at 1.60 to 1.66 Å, and one Bi atom has moved 1.5 Å away from it. At a charge of +4, it has 4 O at 1.62 to 1.66 Å, and one Bi atom has moved 1.0 Å away from it.", "These further numbers aren't settled. By HSE06's own states, at +4, +3, +2, +1 and 0, (+1/0) lies 0.05 eV inside the conduction band.", "The remaining notes are on the crystal's structure and ground state.", "The ground state's band edges weren't searched for again with spin–orbit coupling, so its gap with that may be too wide.", "Without spin–orbit coupling, a wide gap in r²SCAN of an oxide of Bi is typically within about 10% of the measured edge of absorption."]}, "run_times": {"this_property": ["Our DFT code, r²SCAN single point (33 atoms, 5×5×5 k-mesh): 23 s on 16 vCPUs (AMD EPYC).", "Our DFT code, HSE06 single point with band energies (33 atoms, 3×3×3 k-mesh, bands at 2 k-points): 2.2 min on 16 vCPUs (AMD EPYC).", "Our DFT code, r²SCAN single point with band energies (33 atoms, 32 k-points, bands at 4 k-points): 27 s on 4 vCPUs (AMD EPYC).", "Our DFT code, r²SCAN DFPT Γ-point phonons, permittivity and Born charges with their ground state (33 atoms, 3×3×3 k-mesh, further k-points of its own for the field's response): 2.7 min on 16 vCPUs (AMD EPYC).", "pydefect, finite-size charge corrections, 30 runs: 2 to 8 s each on 4 vCPUs, summing to 91 s.", "Its runs, timed or not, include those on the perfect crystal, and the semilocal search for the defect's structures."]}}